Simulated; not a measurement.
{"material": "amorphous Sn₄₃In₃₃Ga₂₄ oxide", "nominal_atomic_percent": {"Ga": 8.84, "In": 12.15, "O": 63.17, "Sn": 15.84}, "how_its_cells_were_made": "The learned potential PET-MAD-S 1.6 cooled 6 melts of about 101 atoms (starting temperature 3400 to 4000 K) at 75 to 88 K/ps, with its pressure corrected to DFT's, to 45% of their starting temperature, and then to 300 K in a few ps. VASP, in r²SCAN+rVV10 without spin, then relaxed each glass's atoms and volume at 0 K. Springs kept the hot anions from pairing. So fast a quench leaves more disorder than a real glass has, and the composition may really crystallise or unmix.", "cell": "Number 3 of 6. One cell's values scatter about the glass's.", "atoms_in_the_cell": {"Ga": 9, "In": 13, "O": 65, "Sn": 16}, "structure": {"method": "A learned potential's quench, last relaxed in r²SCAN+rVV10 by our DFT code.", "cubic_cell_side_angstrom": 10.857, "positions_angstrom": {"Ga": [[5.64, 10.47, 10.71], [9.18, 10.66, 10.02], [9.25, 0.97, 4.0], [7.49, 9.48, 1.93], [0.27, 5.12, 8.77], [4.61, 4.56, 8.49], [0.93, 9.43, 4.89], [0.26, 8.34, 9.53], [7.48, 9.0, 4.8]], "In": [[9.84, 10.38, 7.04], [2.29, 2.55, 8.43], [7.2, 1.84, 8.92], [5.04, 4.66, 2.88], [2.45, 4.4, 5.67], [7.52, 3.36, 5.67], [2.61, 6.83, 7.7], [10.11, 2.61, 7.25], [4.21, 9.61, 5.2], [5.81, 6.9, 10.24], [6.81, 9.16, 8.0], [0.0, 2.35, 0.04], [10.38, 6.97, 6.15]], "O": [[8.55, 2.23, 10.65], [4.91, 6.41, 1.29], [5.36, 1.48, 10.2], [3.98, 3.24, 7.27], [2.41, 7.07, 1.68], [5.02, 9.34, 9.11], [4.17, 0.18, 6.85], [6.97, 5.25, 6.47], [3.49, 4.16, 1.6], [3.74, 6.47, 9.63], [0.28, 8.83, 6.5], [1.71, 4.72, 3.55], [9.23, 0.96, 8.37], [3.88, 9.88, 0.8], [9.02, 10.04, 0.93], [4.11, 1.51, 2.27], [6.22, 8.81, 3.25], [5.75, 3.07, 4.41], [10.61, 0.02, 5.04], [2.86, 0.73, 9.39], [5.87, 8.3, 5.89], [7.99, 1.99, 2.95], [8.63, 7.87, 2.2], [6.2, 8.63, 0.58], [1.02, 5.16, 10.71], [2.33, 10.55, 4.71], [6.44, 5.96, 3.78], [3.04, 2.45, 4.97], [5.48, 0.38, 4.6], [9.78, 5.37, 7.24], [9.42, 5.38, 9.78], [6.22, 4.86, 9.38], [10.68, 7.66, 0.37], [3.58, 8.18, 3.75], [10.41, 5.93, 2.75], [0.06, 1.92, 3.39], [0.1, 0.37, 10.42], [1.12, 10.02, 1.94], [1.9, 4.75, 7.73], [8.1, 5.3, 1.44], [1.55, 6.49, 5.59], [1.1, 1.33, 7.06], [1.91, 9.17, 9.68], [6.05, 3.25, 1.6], [7.28, 10.59, 9.56], [8.47, 10.16, 3.61], [7.93, 9.8, 6.43], [6.49, 0.15, 1.5], [6.42, 2.0, 6.96], [3.09, 8.65, 6.89], [0.31, 3.2, 9.02], [8.28, 3.44, 7.95], [8.61, 7.42, 4.99], [0.47, 8.13, 3.69], [10.13, 3.65, 1.5], [3.95, 5.56, 4.53], [7.24, 7.25, 8.73], [9.66, 9.21, 8.9], [2.03, 1.89, 0.62], [3.52, 3.77, 9.86], [4.44, 5.94, 7.2], [0.48, 3.41, 5.53], [0.67, 6.95, 8.45], [8.95, 1.88, 5.6], [8.86, 4.43, 4.23]], "Sn": [[1.32, 1.45, 5.02], [4.76, 1.86, 5.92], [5.95, 1.43, 2.94], [8.38, 6.23, 3.35], [2.06, 6.73, 3.61], [2.92, 5.62, 0.38], [10.37, 8.9, 1.95], [7.96, 5.38, 8.3], [4.6, 8.34, 1.98], [3.3, 10.0, 8.32], [4.02, 2.47, 0.55], [10.1, 5.73, 0.75], [1.98, 10.71, 0.3], [10.72, 3.94, 3.58], [5.55, 6.34, 5.58], [8.03, 3.26, 1.37]]}}, "density": {"method": "The volume that VASP's r²SCAN+rVV10 gave after the learned potential's quench.", "known_error": "It was 4% from the measured density (root mean square) in 45 oxide glasses and dense films.", "g_per_cm3": 6.57}, "thermal_conductivity": {"method": "Calculated by the harmonic theory of Allen and Feldman, in r²SCAN+rVV10 without spin, by our plane-wave PAW DFT code. That relaxed the cell's atoms again at its volume, to 0.003 eV/Å, and found its force constants by perturbation theory, at 500 eV and Γ. They were interpolated to 4×4×4 wavevectors, with the long-ranged forces of the Born charges. A mode's diffusivity sums its couplings to the others by the heat flux, and we gave that sum's delta function a Gaussian's standard deviation of 1.1 meV, which is four spacings of the lower half of the modes. The modes have Bose–Einstein statistics, and the structure is frozen at every temperature. Anharmonicity, the long free paths of sound waves, any electrons' heat and a film's interfaces are left out.", "known_error": "It usually reads low, and it failed its check on films. For about 55 bulk oxide glasses at room temperature, it gave a median 0.8 of the measured value, and 0.65 to 1.1 for eight in ten. About a quarter of those were measured as diffusivities, which we multiplied by our own heat capacities. For 19 oxide and nitride films the median was 0.8 too, but that range was 0.5 to 1.6, and it predicted the changes between one laboratory's films no better than assuming none. In–Zn and In–Ga–Zn oxides read 0.45 to 0.75, and no oxide of Hf or Zr could be checked. Other temperatures are nearly unchecked, and the cold values can be much lower still, as Si₃N₄'s was at 100 K.", "at_300_k_w_per_m_k": 0.83, "along_x_y_and_z_at_300_k_w_per_m_k": [0.853, 0.819, 0.817], "by_temperature_w_per_m_k": {"100 K": 0.439, "150 K": 0.593, "200 K": 0.701, "250 K": 0.777, "300 K": 0.83, "400 K": 0.895, "500 K": 0.931, "600 K": 0.952}}, "dielectric_response": {"method": "Perturbation theory in r²SCAN+rVV10 by our DFT code, on a shifted 2×2×2 mesh, with the ions' part from the harmonic modes at Γ. One soft mode can dominate that part in a cell.", "known_error": "These weren't themselves checked against measurements. In 356 oxide cells both constants were a median 2% above those of a method in VASP, whose static constant erred by about 25% against measured oxides. That one was 1.6 to 1.8 times too high for five of nine films with much La or Zr, and only 0.4 to 0.6 of the four highest measured constants, those of Nb₂O₅, SrTa₂O₆, LaLuO₃ and a bismuth borate.", "electronic_dielectric_constant": 4.27, "static_dielectric_constant": 15.1, "mean_born_charges_e": {"Ga": 3.13, "In": 3.36, "O": -2.1, "Sn": 4.03}}, "run_times": ["r²SCAN+rVV10 relaxation, perturbation theory with a field and Allen–Feldman sums in our DFT code (103 atoms): 792 s on 16 vCPUs (AMD EPYC)."]}